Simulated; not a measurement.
{"formula": "In2Te3", "space_group": "R-3m", "property": "core-level shift in X-ray photoemission", "of": {"line": "In 3d", "reference": "indium, in space group 139"}, "method": {"name": "r²SCAN without spin–orbit coupling, with a core electron lifted to the Fermi level on one atom in a supercell of 80 atoms, and the valence electrons relaxed (ΔSCF). Our own script subtracts the reference crystal's result", "program": "VASP 6.6.1", "known_error": "In our tests on 43 lines of metals it missed the measured shifts by 0.3 eV on average, and Pd's and Pt's in intermetallics were about 0.6 too high."}, "notes": ["A positive shift is a higher binding energy than the reference's. The initial-state part is from the level's depth in the ground state, and the screening part is positive where the hole is screened less well than in the reference. Satellites, vibrations and surfaces are left out.", "The level's depth is from the crystal's own cell, and the screening part from two runs of the supercell with the same settings, with the hole and without. There the hole's atom is a species of its own, and the others may have softer PAW files.", "The reference was calculated at its measured structure.", "The remaining notes are on the crystal's structure and ground state.", "A real form can lie above another if it is made at high pressure or temperature. DFT can also misrank two forms, as r²SCAN puts rutile above anatase, and hcp Co above bcc."], "caution": "The crystal's structure or ground state is in some doubt; see the notes after the results.", "values": {"binding_energy_from_the_fermi_level_eV": 443.99, "binding_energy_shift_eV": 0.09, "initial_state_part_eV": -0.16, "screening_part_eV": 0.25, "counted_from": "the Fermi level", "reference_counted_from": "the Fermi level"}, "structure": {"cell": {"a": 4.265, "c": 29.46}, "sites": [["In", "6c", 0, 0, 0.3998], ["Te", "3a", 0, 0, 0], ["Te", "6c", 0, 0, 0.2163]], "relaxed_in": "r²SCAN+rVV10", "starting_structure": "a calculated one from the Materials Project"}, "ground_state": {"method": "r²SCAN+rVV10", "program": "our DFT code", "energy_above_hull_meV_per_atom": 50, "magnetic_order": "none"}, "notes_on_the_results": {"notes": ["The remaining notes are on the crystal's structure and ground state.", "The crystal lies 50 meV per atom above another structure of this formula, one from our own calculations in space group Cc."]}, "run_times": {"this_property": ["VASP, r²SCAN ground state with its core levels, 2 runs: 24 s (5 atoms, 722 k-points) and 42 s (1 atom, 20×20×20 k-mesh) on 16 vCPUs (AMD EPYC).", "VASP, r²SCAN ΔSCF core-level binding energy from a ground state and a core-hole run, 2 runs: 4.8 min (27 atoms, 75 k-points) and 18 min (80 atoms, 3×3×3 k-mesh) on 16 vCPUs (AMD EPYC).", "Together these used 6.3 vCPU-hours.", "Its runs, timed or not, include those on its reference."]}}